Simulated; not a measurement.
{"formula": "Na2MnGe2Se6", "space_group": "I4/mcm", "property": "relaxed structure and ground state", "method": {"name": "r²SCAN+D3", "program": "dft", "in_general": "The crystal is relaxed with density functional theory in a plane-wave PAW code, using r²SCAN+D3, with spin. That is r²SCAN, a meta-GGA functional, with the D3(BJ) correction for dispersion forces. DFT starts from a learned potential's guess (PET-MAD or PET-OMat) where that lies near the starting structure, and from the starting structure too where the guess goes far. A few collinear magnetic orders are tried wherever a moment survives, and the relaxation keeps the starting symmetry unless such an order lowers it. All this is at 0 K, for perfectly ordered crystals, without zero-point energy, spin–orbit coupling or a Hubbard U. D3 adds an attraction between pairs of atoms, whose strength goes by their elements and their numbers of neighbours. It is used with Becke–Johnson damping and without its three-body term. D4 has one, but its pair terms differ too, since they depend on charges and have other fitted numbers. In the binding between layers, chains or molecules, that difference outweighed the triples in about half of 38 crystals that we compared. For some elements the pairs' strength can change abruptly with the number of neighbours, which put steps of up to 75 meV per atom in the energies of their measured crystals as we scaled the cells. Such steps turned up with Cr, Mn, Fe, Co, Ni, Ge, Mo, Tc, Ru, Pd, In, Sn, W, Re, Tl and Pb, though seldom with some of them."}, "notes": ["The dispersion term of r²SCAN+D3 can change abruptly with an atom's number of neighbours. As we scaled measured crystals' cells, this put steps of up to 75 meV per atom in the energies of some with Mn, and of up to 5 meV per atom in the energies of some with Ge. We didn't check this crystal or its elements' references for such a step. One could make its cell and energy wrong."], "caution": "Some of these results are doubtful; see the notes after them.", "structure": {"cell": {"a": 7.729, "c": 18.96}, "sites": [["Na", "8f", 0, 0, 0.1115], ["Mn", "4b", 0, 0.5, 0.25], ["Ge", "8g", 0, 0.5, 0.0848], ["Se", "8h", 0.1641, 0.6641, 0], ["Se", "16l", 0.1714, 0.6714, 0.341]], "relaxed_in": "r²SCAN+D3", "starting_structure": "a measured one from the Crystallography Open Database", "before_relaxation": {"space_group": "I4/mcm", "cell": {"a": 7.772, "c": 19.077}, "sites": [["Na", "8f", 0, 0, 0.113], ["Mn", "4b", 0, 0.5, 0.25], ["Ge", "8g", 0, 0.5, 0.0842], ["Se", "8h", 0.1624, 0.6624, 0], ["Se", "16l", 0.1705, 0.6705, 0.3423]]}}, "values": {"volume_Å3_per_atom": 25.74, "density_g_per_cm3": 4.22, "formation_energy_eV_per_atom": -0.762, "band_gap_eV": 1.58, "least_direct_gap_eV": 1.62, "magnetic_order": "antiferromagnetic", "net_spin_moment_μB_per_formula_unit": 0.0, "largest_atomic_spin_moment_μB": 4.29}, "measured": ["Measured at 153 K: a = 7.772 Å and c = 19.077 Å (Zhou et al., Journal of Materials Chemistry C, 2016; COD 7235124). The relaxed volume is 1.7% smaller. In the measured cell, the relaxed fractional coordinates put every atom within 0.03 Å of its measured place."], "notes_on_the_results": {"notes": ["Relaxed Na₂MnGe₂Se₆: space group I4/mcm, 22 atoms in the primitive cell, 25.74 Å³ per atom, 4.22 g/cm³", "Neighbours: Na has 8 Se (4 at 3.00 and 4 at 3.58 Å). Mn has 4 Se at 2.55 Å [MnSe₄ tetrahedron, angles 95 to 117°]. Ge has 4 Se (2 at 2.34 and 2 at 2.41 Å) [GeSe₄ tetrahedron, angles 96 to 114°]. Se1 has 2 Ge at 2.41 Å (84° apart) and 4 Na at 3.58 Å. Se2 has 1 Ge at 2.34 Å, 1 Mn at 2.55 Å (Ge–Se–Mn 80°) and 2 Na at 3.00 Å. The shortest Mn–Ge distance is 3.13 Å, Ge–Ge 3.22 Å and Na–Ge 3.90 Å.", "DFT ends in this structure both from the starting structure and from a learned potential's guess.", "Formation energy: −0.762 eV per atom, from bcc Na (space group Im-3m), antiferromagnetic δ-Mn (space group Im-3m, not its usual form), Ge (space group Fd-3m) and trigonal Se (space group P3_121).", "D3's coefficients for Mn aren't steady in this crystal. As its lengths go from 85% to 102%, their change moves D3's energy by 13.0 meV per atom, by the program s-dftd3. In our tests of HSE06+D3, crystals in which it moved by over 8 meV per atom typically came out 2% larger in volume than in r²SCAN+rVV10, and others 3% smaller. So this cell and its energy may be false.", "Magnetism: antiferromagnetic, with no net moment. Spins are opposed in all of the Mn–Mn pairs at 5.47 Å and in none at 7.73 Å. The spins form alternating (100) layers, 3.9 Å apart. The moments within atomic spheres, whose radii are about 0.4 of each atom's shortest bond and so grow with it, are Mn ±4.29 μB.", "This is the lowest state found from seven collinear starts. On the structure relaxed from parallel spins, rougher runs with fewer k-points give the states these energies in meV per Mn, by the share of Mn–Mn pairs that are opposed: this order (all at 5.47 Å and none at 9.48 Å), −7.4; half at 5.47 Å and half at 9.48 Å, −5.9; none at 5.47 Å and all at 9.48 Å, −5.4; half at 5.47 Å and all at 9.48 Å, −4.6; parallel, 0. With the full k-points, and relaxed only where that promised a gain, this state lies 8.2 meV per Mn below parallel spins. Relaxing this order promised next to no gain, so its structure is the one to which the parallel start relaxed. The list leaves out further states, from −4.4 up.", "Band gap (r²SCAN+D3): 1.58 eV, indirect. The least direct gap is 1.62 eV. That is in the zone of the magnetic cell, which is twice as large as the crystal's primitive cell and folds its bands."], "on_the_method": {"caveats": ["D3's coefficients for Mn aren't steady in this crystal. As its lengths go from 85% to 102%, their change moves D3's energy by 13.0 meV per atom, by the program s-dftd3. In our tests of HSE06+D3, crystals in which it moved by over 8 meV per atom typically came out 2% larger in volume than in r²SCAN+rVV10, and others 3% smaller. So this cell and its energy may be false.", "D3's coefficients change steeply with this crystal's size, which may have given it a false cell, energy, modulus or magnetic order."]}}, "run_times": {"this_calculation": ["r²SCAN+D3 single point, 7 runs (spin-polarised): from 36 s (22 atoms, 16 k-points, light settings) to 71 s (44 atoms, 8 k-points, light settings) on 4 vCPUs (Intel Xeon), summing to 5.6 min.", "r²SCAN+D3 single point, 6 runs (spin-polarised): from 15 s (44 atoms, 8 k-points, light settings) to 82 s (44 atoms, 32 k-points) on 16 vCPUs, summing to 3.6 min.", "r²SCAN+D3 relaxation, 2 runs (22 atoms, spin-polarised): 13 s (16 k-points, 6 steps) and 22 s (9 k-points, 5 steps) on 16 vCPUs (Intel Xeon).", "r²SCAN+D3 single point with band energies, 2 runs (44 atoms, 32 k-points, spin-polarised): 54 s (bands at 10 k-points) and 69 s (bands at 16 k-points) on 16 vCPUs (Intel Xeon).", "s-dftd3, D3 dispersion energies at several volumes (22 atoms): 1 s on 4 vCPUs (AMD EPYC).", "Together these used 2.0 vCPU-hours."]}}